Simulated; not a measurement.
{"formula": "Mn3Pd12Ga", "space_group": "P4/mmm", "property": "orbital make-up of the electronic states", "method": {"name": "r²SCAN, with Löwdin's projections of the states", "program": "our DFT code", "known_error": "In our tests on 61 crystals, our DFT code and VASP agreed within 0.05 eV on a centre and 1 point on a share nine times in ten, but another choice of orbitals often changes a share by 10 to 60% of itself, and typically moves a centre by 0.1 eV, or by 0.3 for an early metal's d and 0.7 for a metal's p."}, "notes": ["Our DFT code projects the states on free atoms' orbitals, made orthogonal by Löwdin's method, and our own script averages over energy, so counts and shares are approximate.", "A shell's centre is the mean energy of the middle 80% of its filled states, over all its element's atoms, and its marks are the means around their 10% and 90% points. Its count includes its share of the bonds, so a formally empty shell has one too.", "Energies are from the Fermi level, and states are counted down to −12 eV, or −17 for Ga 4s and Ga 4p. A shell may have gaps between its marks, so its centre is a mean and needn't be a level. Weight in a distant band can pull a mark far out, and the centre too.", "Densities of states are of both spins, and are converged to about 5%, except beside narrow peaks and in dips. Those at the Fermi level are averaged over about 0.1 eV, so beside a steep edge they take in its tail.", "The rest of the states lies in shells that aren't named, such as most elements' outer s, or in no orbital, as between the atoms. Most metals' empty p shells aren't projected on, so their neighbours' counts and shares take in part of that weight.", "The remaining notes are on the crystal's structure and ground state.", "r²SCAN can give a metal moments that are too large, or that the real one lacks, and can choose the wrong order."], "values": {"filled_shells": {"Mn 3d": {"electrons_per_atom": 5.4, "centre_eV": -2.89, "lower_mark_eV": -4.7, "upper_mark_eV": -1.0}, "Pd 4d": {"electrons_per_atom": 9.3, "centre_eV": -2.71, "lower_mark_eV": -4.7, "upper_mark_eV": -0.8}, "Ga 4s": {"electrons_per_atom": 1.2, "centre_eV": -6.48, "lower_mark_eV": -8.5, "upper_mark_eV": -0.7}, "Ga 4p": {"electrons_per_atom": 2.0, "centre_eV": -3.9, "lower_mark_eV": -5.7, "upper_mark_eV": -1.2}}, "states_at_the_fermi_level_per_eV_per_atom": 0.88, "mean_states_per_eV_per_atom_in_ranges_from_the_fermi_level": {"−1.5 to 0 eV": 1.39, "−0.3 to 0 eV": 0.96, "0 to 0.3 eV": 0.61, "0 to 1.5 eV": 0.29}, "shares_at_the_fermi_level_percent": {"Pd 4d": 77, "Mn 3d": 5, "Ga 4p": 2, "Ga 4s": 1, "the rest": 15}, "states_at_the_fermi_level_per_eV_per_atom_of_its_element": {"Mn 3d": 0.24, "Pd 4d": 0.9, "Ga 4s": 0.14, "Ga 4p": 0.24}}, "structure": {"cell": {"a": 3.904, "c": 15.531}, "sites": [["Mn", "1a", 0, 0, 0], ["Mn", "2g", 0, 0, 0.2517], ["Pd", "1c", 0.5, 0.5, 0], ["Pd", "1d", 0.5, 0.5, 0.5], ["Pd", "2h", 0.5, 0.5, 0.2506], ["Pd", "4i", 0, 0.5, 0.1254], ["Pd", "4i", 0, 0.5, 0.3768], ["Ga", "1b", 0, 0, 0.5]], "relaxed_in": "r²SCAN", "starting_structure": "a calculated one from the Alexandria database"}, "ground_state": {"method": "r²SCAN", "program": "our DFT code", "energy_above_hull_meV_per_atom": 17, "magnetic_order": "ferromagnetic"}, "notes_on_the_results": {"notes": ["Within 1.5 eV of the Fermi level the density of states, per eV and atom and averaged over about 0.1 eV, is highest (2.11) at −1.45 eV. Within 1.5 eV of the Fermi level it is lowest (0.16) at +1.25 eV."]}, "run_times": {"this_property": ["Our DFT code, r²SCAN single point with density of states (16 atoms, 243 k-points, 1,445-point k-mesh for the density of states, spin-polarised): 2.0 min on 16 vCPUs (Intel Xeon)."]}}